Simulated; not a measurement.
{"formula": "FeAl5", "space_group": "Pmma", "property": "magnetic ground state among collinear orders", "method": {"name": "r²SCAN", "program": "dft", "known_error": "On metals of V to Ni other than oxides and halides in our tests, it told rightly whether a magnet has a net moment or is an antiferromagnet in 82 of 96, made strong magnets' net moments 14% too large on average, and gave moments to 13 of 22 that have no magnetic order. Its competing phases and elements may have used any of our builds. Put on one zero, their energies agreed within 0.13 meV per atom in nine of ten, but about one magnetic run in fifty ended in another state."}, "notes": ["The moments are spins alone, and a site's is that within a sphere whose radius is about 0.4 of its atom's shortest bond.", "r²SCAN puts the magnetic metals Cr, Fe and Co too low in energy beside many of their compounds, so one that has been made can seem unstable, most of all where that element is among its competing phases.", "Plain r²SCAN's moments in the antiferromagnetic metals that we tested were about right where the measured ones are large, but 1 to 2 μB too high where those are about 2 μB or less. Plain r²SCAN also gives moments, small or large, to many metals that have no magnetic order."], "caution": "Some of these results are doubtful; see the notes after them.", "structure": {"cell": {"a": 8.212, "b": 3.192, "c": 6.895}, "sites": [["Fe", "2e", 0.25, 0, 0.1886], ["Al", "2a", 0, 0, 0], ["Al", "2e", 0.25, 0, 0.5506], ["Al", "2f", 0.25, 0.5, 0.9035], ["Al", "4j", 0.0465, 0.5, 0.3143]], "relaxed_in": "r²SCAN", "starting_structure": "a calculated one from the Alexandria database"}, "values": {"magnetic_order": "antiferromagnetic", "kind_of_order_is_decided_in_this_method": true, "net_moment_μB_per_formula_unit": 0.0, "site_moments_μB": {"Fe": [1.01, -1.01]}, "list_of_orders": [{"order": "spins opposed in none of the Fe–Fe pairs at 3.15 Å, all at 4.86 Å, none at 5.97 Å and all at 6.92 Å", "energy_meV_per_magnetic_atom": -18.4}, {"order": "the ground state's order (spins opposed in none of the Fe–Fe pairs at 3.15 Å, all at 4.86 Å, all at 5.97 Å and none at 6.92 Å)", "energy_meV_per_magnetic_atom": -15.9}, {"order": "spins opposed in none of the Fe–Fe pairs at 3.15 Å, half at 4.86 Å, half at 5.97 Å and all at 6.92 Å", "energy_meV_per_magnetic_atom": -15.5}, {"order": "spins opposed in none of the Fe–Fe pairs at 3.15 Å, half at 4.86 Å, half at 5.97 Å and none at 6.92 Å", "energy_meV_per_magnetic_atom": -8.7}, {"order": "spins opposed in all of the Fe–Fe pairs at 3.15 Å, none at 4.86 Å, all at 5.97 Å and all at 6.92 Å (0.8 μB on Fe)", "energy_meV_per_magnetic_atom": -5.4}, {"order": "parallel spins (0.7 μB on Fe)", "energy_meV_per_magnetic_atom": 0}]}, "ground_state": {"method": "r²SCAN", "program": "dft", "energy_above_hull_meV_per_atom": 84}, "notes_on_the_results": {"notes": ["By their coarse meshes of k-points, the list's energies can be several meV off.", "Another structure of this formula, one from Alexandria in space group I4/mcm, lies 31 meV per atom below the crystal.", "Spins are parallel out to 3.19 Å, and opposed in all of the Fe–Fe pairs at 4.86 Å and in all at 5.81 Å. The spins form alternating (100) layers, 4.1 Å apart.", "This is the lowest state found from 19 collinear starts. The list's distances and energies, per Fe, are from rougher runs with fewer k-points, on the structure relaxed from parallel spins. With the two compared states relaxed and with the full k-points, this state lies 23 meV per Fe below parallel spins. The order that is lowest in the list ends 4.4 meV per Fe above this one. The list leaves out further states, from −7.9 up."]}}